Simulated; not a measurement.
{"formula": "TaCo2B2", "space_group": "I4/mmm", "property": "relaxed structure and formation energy", "method": {"name": "r²SCAN", "program": "dft", "known_error": "On alloys and other crystals with few anions or none in our tests, it missed measured formation enthalpies by 0.05 eV per atom and volumes by 1.5% on average. Its competing phases and elements may have used one too. Put on one zero, their energies agreed within 0.13 meV per atom in nine of ten, but about one magnetic run in fifty ended in another state."}, "notes": ["A learned potential took the relaxation's first steps, and DFT finished it. No distortion of lower symmetry was looked for, except any that an order of spins or orbitals brings, so the crystal may be unstable against one.", "The values with spin–orbit coupling rest on a further run, with no atom moved. All the others leave it out.", "The hull is built from a list of measured and predicted phases of these elements, in the same method. Most of those were relaxed by a learned potential and then loosely by DFT, which in a few left the potential's cell as it was.", "In our tests the cohesive energies of 22 transition metals missed by 0.4 eV per atom on average, and a compound carries its elements' errors in proportion.", "The states at the Fermi level are averaged over about 0.1 eV.", "The formation energy is relative to bcc Ta, ferromagnetic fcc Co (lower in r²SCAN than its usual form) and α-rhombohedral B.", "Our list of phases has no other structure of this formula, so none was compared.", "r²SCAN puts the magnetic metals Cr, Fe and Co too low in energy beside many of their compounds, so one that has been made can seem unstable, most of all where that element is among its competing phases. In our tests, the formation energies of CoSb, Co₂P, Zr₂Co, HfCo₂, FeGe, FeSi and Cr₃Si lay about 0.1 to 0.2 eV per atom above measured ones, but those of Pt's alloys with Cr or Fe (CrPt₃, FePt, FePt₃ and Fe₃Pt) lay about as far below."], "structure": {"cell": {"a": 3.354, "c": 8.42}, "sites": [["Ta", "2a", 0, 0, 0], ["Co", "4d", 0, 0.5, 0.25], ["B", "4e", 0, 0, 0.3911]], "relaxed_in": "r²SCAN", "before_relaxation": {"source": "a calculated one, made by putting other elements into a structure from the Materials Project or the Crystallography Open Database and relaxing it with the learned potential PET-OMat", "space_group": "I4/mmm", "cell": {"a": 3.392, "c": 8.38}, "sites": [["Ta", "2a", 0, 0, 0], ["Co", "4d", 0, 0.5, 0.25], ["B", "4e", 0, 0, 0.3907]]}}, "values": {"formation_energy_eV_per_atom": -0.5, "energy_above_hull_meV_per_atom": 4, "cohesive_energy_eV_per_atom": 6.46, "band_gap_eV": 0.0, "states_at_fermi_level_per_eV_per_atom": 0.49, "unenhanced_sommerfeld_coefficient_mJ_per_K2_per_mol_of_atoms": 1.15, "density_g_per_cm3": 11.23, "volume_Å3_per_atom": 9.47, "magnetic_order": "none", "formation_energy_with_spin_orbit_eV_per_atom": -0.499, "band_gap_with_spin_orbit_eV": 0.0, "states_at_fermi_level_with_spin_orbit_per_eV_per_atom": 0.49, "dimensions_of_bonding": 3, "is_polar": false, "nearest_neighbours_Å": {"B–B": 1.83, "Co–B": 2.06, "Ta–B": 2.54}, "neighbours": {"Ta": "8 B at 2.54 Å, 8 Co at 2.69 Å and 4 Ta at 3.35 Å [2 more B at 3.29 Å]", "Co": "4 B at 2.06 Å, 4 Co at 2.37 Å and 4 Ta at 2.69 Å [CoB₄ tetrahedron]", "B": "1 B at 1.83 Å, 4 Co at 2.06 Å and 4 Ta at 2.54 Å"}, "lowest_mixture_of_other_formulas": [{"formula": "TaCoB2", "space_group": "Pnma", "share_of_atoms": 0.8, "formation_energy_eV_per_atom": -0.63, "structure_is_from": "our own calculations"}, {"formula": "Co", "share_of_atoms": 0.2}], "energy_above_that_mixture_meV_per_atom": 4}, "notes_on_the_results": {"notes": ["The relaxed crystal is itself among the listed phases, one from OQMD.", "No lower state came from starting with parallel or opposed spins."]}, "run_times": {"relaxation_and_ground_state": ["The learned potential PET-OMat, first guess at the structure, which DFT may not use (5 atoms): 7 s on 4 vCPUs (AMD EPYC).", "r²SCAN single point, 11 runs: from 3 s (5 atoms, 864 k-points, light settings) to 17 s (10 atoms, 432 k-points, spin-polarised, light settings) on 4 vCPUs, summing to 97 s.", "r²SCAN relaxation, 2 runs (5 atoms): 4 s (864 k-points, 6 steps) and 7 s (1,944 k-points, 4 steps) on 4 vCPUs (AMD EPYC 9R45).", "r²SCAN single point with band energies (5 atoms, 864 k-points, bands at 387 k-points): 16 s on 4 vCPUs (Intel Xeon Platinum 8375C).", "r²SCAN single point with density of states (5 atoms, 432 k-points, 3,456-point k-mesh for the density of states): 6 s on 4 vCPUs (AMD EPYC).", "r²SCAN+SOC single point with density of states (5 atoms, 432 k-points, 3,456-point k-mesh for the density of states): 14 s on 4 vCPUs (AMD EPYC 9R45).", "Together these used 10 vCPU-minutes."]}}